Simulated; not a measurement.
{"formula": "SnSeS", "space_group": "Pmn2_1", "property": "orbital make-up of the electronic states", "method": {"name": "r²SCAN+rVV10, with Löwdin's projections of the states", "program": "our DFT code", "known_error": "In our tests on 61 crystals, our DFT code and VASP agreed within 0.05 eV on a centre and 1 point on a share nine times in ten, but another choice of orbitals often changes a share by 10 to 60% of itself, and typically moves a centre by 0.1 eV, or by 0.3 for an early metal's d and 0.7 for a metal's p."}, "notes": ["Our DFT code projects the states on free atoms' orbitals, made orthogonal by Löwdin's method, and our own script averages over energy, so counts and shares are approximate.", "A shell's centre is the mean energy of the middle 80% of its filled states, over all its element's atoms, and its marks are the means around their 10% and 90% points. Its count includes its share of the bonds, so a formally empty shell has one too.", "Energies are from the valence-band top, and states are counted down to −17 eV. A shell may have gaps between its marks, so its centre is a mean and needn't be a level. Weight in a distant band can pull a mark far out, and the centre too.", "The shares of the highest filled and the lowest empty state are means over any states that are degenerate with them. Those within 0.3 eV can differ, since a flatter band nearby can outweigh that state.", "The rest of the states lies in shells that aren't named, such as most elements' outer s, or in no orbital, as between the atoms.", "These states are calculated without spin–orbit coupling, which would split Se 4p and Sn 5p."], "caution": "The crystal's structure or ground state is in some doubt; see the notes after the results.", "values": {"filled_shells": {"Sn 5s": {"electrons_per_atom": 1.2, "centre_eV": -7.58, "lower_mark_eV": -13.5, "upper_mark_eV": -5.3}, "Sn 5p": {"electrons_per_atom": 2.0, "centre_eV": null, "lower_mark_eV": null, "upper_mark_eV": -1.8}, "Se 4p": {"electrons_per_atom": 4.4, "centre_eV": -1.91, "lower_mark_eV": -5.2, "upper_mark_eV": -0.4}, "S 3p": {"electrons_per_atom": 4.6, "centre_eV": -2.26, "lower_mark_eV": -5.5, "upper_mark_eV": -0.5}}, "shares_within_0.3_eV_of_the_valence_band_top_percent": {"Se 4p": 68, "S 3p": 28, "Sn 5p": 1, "the rest": 2}, "shares_within_0.3_eV_of_the_conduction_band_bottom_percent": {"Sn 5s": 36, "Se 4p": 30, "S 3p": 24, "Sn 5p": 2, "the rest": 8}, "shares_of_the_highest_filled_state_percent": {"Se 4p": 87, "S 3p": 11, "Sn 5p": 1, "the rest": 2}, "shares_of_the_lowest_empty_state_percent": {"Sn 5s": 37, "Se 4p": 28, "S 3p": 24, "Sn 5p": 2, "the rest": 8}}, "structure": {"cell": {"a": 3.747, "b": 6.474, "c": 12.253}, "sites": [["Sn", "2a", 0, 0.0751, 0.0003], ["Sn", "2a", 0, 0.4183, 0.5], ["Se", "2a", 0, 0.4114, 0.1304], ["Se", "2a", 0, 0.7552, 0.3696], ["S", "2a", 0, 0.0884, 0.6178], ["S", "2a", 0, 0.7459, 0.8824]], "relaxed_in": "r²SCAN+rVV10", "starting_structure": "a calculated one from the Open Quantum Materials Database"}, "ground_state": {"method": "r²SCAN+rVV10", "program": "our DFT code", "energy_above_hull_meV_per_atom": 5, "magnetic_order": "none"}, "notes_on_the_results": {"notes": ["Part of Sn 5p lies far down, among the s bands, which pull its lower mark down to −12.9 eV, and can pull its centre too, which comes out at −5.45 eV, so neither is given as a value.", "The remaining notes are on the crystal's structure and ground state.", "At its size, the gap in r²SCAN+rVV10 is typically 20 to 40% too narrow, by our tests, and can be under half the real one."]}, "run_times": {"this_property": ["Our DFT code, r²SCAN+rVV10 single point with density of states (12 atoms, 120 k-points, 675-point k-mesh for the density of states): 43 s on 16 vCPUs (Intel Xeon)."]}}